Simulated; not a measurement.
{"material": "amorphous Ti₀.₉B₀.₁O₁.₄₂N₀.₃₅ on GaN", "family": "amorphous insulators on GaN and silicon carbide", "design": {"channel": "GaN", "host": "Ti", "guest": "B", "share": 0.1, "nitrogen": 0.2}, "what": "one periodic stack of amorphous Ti₀.₉B₀.₁O₁.₄₂N₀.₃₅ and GaN(0001), with two interfaces", "formula": "Ga120Ti37B4H18N136O65", "method": "Quenched from the melt with the learned potential PET-MAD, and partly relaxed in r²SCAN with the channel's inner planes held. The barriers use this stack's line-up, HSE06 edges for the channel, and dielectric-dependent PBE0 edges for the vibrating glass. The channel is two mirrored halves, whose backs are capped with hydrogen and face each other across a gap.", "check_against_measurements": {"summary": "Barriers for holes were compared with 18 photoemission values from three groups, mostly of simple oxides on GaN. A change of insulator within one group's values was 0.63 eV off, against 1.03 eV for predicting no change, but among the metal oxides alone it was hardly better than predicting no change. Barriers for electrons failed the same check (1.6 eV off, no better than no change), and oxynitrides, the interface's own dipole and the other properties are unchecked.", "properties": {"barrier for holes": {"bar": "missed, with an error in a change of 0.63 eV, where 0.5 was allowed and predicting no change gives 1.03", "least_change_taken_as_resolved": "0.65 eV"}}, "failed": {"barrier for electrons": "an error in a change of 1.63 eV, against a bar of 0.50 and 1.60 for predicting no change"}}, "known_limit": "Against 12 measured cases on GaN and SiC, ten of this method's conduction edges were within about 0.8 eV, as often high as low. MgO's was about 3 eV too low, and that of an oxide of Al and Ti 1.5 eV too high. So a change in the barrier for electrons between insulators was no better than predicting none.", "caveats": ["By our own rule, a cell is partly crystallised if its cations' strongest Bragg peak is over half a perfect crystal's. Glassy ones have 0.15 to 0.4 of it, and some lie between.", "The hybrid's gaps of these glasses can miss those of real films by about 2 eV either way. Silica's is 9.9 eV against a measured 8.9 (Afanas'ev and Stesmans, 2000), and MgO's barriers on GaN are 2.3 eV for holes and 0.1 for electrons, against a measured 1.2 and 2.8 (Supardan and colleagues, 2019)."], "against_photoemission": "This very pair wasn't compared. In the check's TiO₂ on GaN, the insulator's conduction edge over the channel's valence edge is 0.53 eV above one group's measured value, and the barrier for holes is 0.34 eV above one group's measured value. Nitrogen moves the valence edge, and this design may miss by another amount.", "quench_ps": 13.8, "partly_crystallised": false, "strongest_bragg_peak_of_the_cations": 0.185, "barriers_ev": {"electrons": 0.343, "holes": 0.017}, "r2scan_gap_at_one_k_point_ev": 1.619, "largest_force_left_ev_angstrom": 0.09, "structure_from_learned_potential": {"lattice_angstrom": [[9.567, 5.524, 0.0], [-9.567, 5.524, 0.0], [0.0, 0.0, 46.384]], "sites_fractional": [["Ga", 0.9994, 0.5006, 0.6036], ["Ga", 0.1655, 0.8304, 0.6065], ["Ga", 0.0189, 0.007, 0.6058], ["Ga", 0.1613, 0.3302, 0.6043], ["Ga", 0.3335, 0.6693, 0.6041], ["Ga", 0.3143, 0.1537, 0.6055], ["Ga", 0.4961, 0.4948, 0.6078], ["Ga", 0.6674, 0.8348, 0.6053], ["Ga", 0.499, 0.9981, 0.6016], ["Ga", 0.6621, 0.3264, 0.6049], ["Ga", 0.8295, 0.6626, 0.6048], ["Ga", 0.8302, 0.1629, 0.6034], ["N", 0.1653, 0.6659, 0.5903], ["N", 0.3296, 0.9969, 0.5906], ["N", 0.1663, 0.1744, 0.5876], ["N", 0.3324, 0.4987, 0.5932], ["N", 0.5032, 0.8334, 0.5896], ["N", 0.4912, 0.3255, 0.5934], ["N", 0.661, 0.6626, 0.5926], ["N", 0.8417, 0.999, 0.5925], ["N", 0.6654, 0.1651, 0.5898], ["N", 0.8283, 0.4955, 0.5911], ["N", 0.9977, 0.8295, 0.5924], ["N", 0.9972, 0.3319, 0.5902], ["Ga", 0.1666, 0.6671, 0.5488], ["Ga", 0.3321, 0.9996, 0.5488], ["Ga", 0.1665, 0.1676, 0.5474], ["Ga", 0.3334, 0.4994, 0.5498], ["Ga", 0.5007, 0.8331, 0.5483], ["Ga", 0.498, 0.332, 0.5501], ["Ga", 0.6654, 0.6659, 0.5497], ["Ga", 0.8353, 0.9999, 0.5497], ["Ga", 0.6668, 0.167, 0.5482], ["Ga", 0.8328, 0.4992, 0.549], ["Ga", 0.0002, 0.8331, 0.5496], ["Ga", 0.0001, 0.3331, 0.5486], ["N", 0.0, 0.5, 0.5351], ["N", 0.1667, 0.8333, 0.5351], ["N", 0.0, 0.0, 0.5351], ["N", 0.1667, 0.3333, 0.5351], ["N", 0.3333, 0.6667, 0.5351], ["N", 0.3333, 0.1667, 0.5351], ["N", 0.5, 0.5, 0.5351], ["N", 0.6667, 0.8333, 0.5351], ["N", 0.5, 0.0, 0.5351], ["N", 0.6667, 0.3333, 0.5351], ["N", 0.8333, 0.6667, 0.5351], ["N", 0.8333, 0.1667, 0.5351], ["Ga", 0.0, 0.5, 0.4929], ["Ga", 0.1667, 0.8333, 0.4929], ["Ga", 0.0, 0.0, 0.4929], ["Ga", 0.1667, 0.3333, 0.4929], ["Ga", 0.3333, 0.6667, 0.4929], ["Ga", 0.3333, 0.1667, 0.4929], ["Ga", 0.5, 0.5, 0.4929], ["Ga", 0.6667, 0.8333, 0.4929], ["Ga", 0.5, 0.0, 0.4929], ["Ga", 0.6667, 0.3333, 0.4929], ["Ga", 0.8333, 0.6667, 0.4929], ["Ga", 0.8333, 0.1667, 0.4929], ["N", 0.1667, 0.6667, 0.4791], ["N", 0.3333, 1.0, 0.4791], ["N", 0.1667, 0.1667, 0.4791], ["N", 0.3333, 0.5, 0.4791], ["N", 0.5, 0.8333, 0.4791], ["N", 0.5, 0.3333, 0.4791], ["N", 0.6667, 0.6667, 0.4791], ["N", 0.8333, 1.0, 0.4791], ["N", 0.6667, 0.1667, 0.4791], ["N", 0.8333, 0.5, 0.4791], ["N", 0.0, 0.8333, 0.4791], ["N", 1.0, 0.3333, 0.4791], ["Ga", 0.1667, 0.6667, 0.4369], ["Ga", 0.3333, 1.0, 0.4369], ["Ga", 0.1667, 0.1667, 0.4369], ["Ga", 0.3333, 0.5, 0.4369], ["Ga", 0.5, 0.8333, 0.4369], ["Ga", 0.5, 0.3333, 0.4369], ["Ga", 0.6667, 0.6667, 0.4369], ["Ga", 0.8333, 1.0, 0.4369], ["Ga", 0.6667, 0.1667, 0.4369], ["Ga", 0.8333, 0.5, 0.4369], ["Ga", 0.0, 0.8333, 0.4369], ["Ga", 1.0, 0.3333, 0.4369], ["N", 0.0, 0.5, 0.4231], ["N", 0.1667, 0.8333, 0.4231], ["N", 0.0, 0.0, 0.4231], ["N", 0.1667, 0.3333, 0.4231], ["N", 0.3333, 0.6667, 0.4231], ["N", 0.3333, 0.1667, 0.4231], ["N", 0.5, 0.5, 0.4231], ["N", 0.6667, 0.8333, 0.4231], ["N", 0.5, 0.0, 0.4231], ["N", 0.6667, 0.3333, 0.4231], ["N", 0.8333, 0.6667, 0.4231], ["N", 0.8333, 0.1667, 0.4231], ["Ga", 0.0, 0.5, 0.3809], ["Ga", 0.1667, 0.8333, 0.3809], ["Ga", 0.0, 0.0, 0.3809], ["Ga", 0.1667, 0.3333, 0.3809], ["Ga", 0.3333, 0.6667, 0.3809], ["Ga", 0.3333, 0.1667, 0.3809], ["Ga", 0.5, 0.5, 0.3809], ["Ga", 0.6667, 0.8333, 0.3809], ["Ga", 0.5, 0.0, 0.3809], ["Ga", 0.6667, 0.3333, 0.3809], ["Ga", 0.8333, 0.6667, 0.3809], ["Ga", 0.8333, 0.1667, 0.3809], ["N", 0.1667, 0.6667, 0.3671], ["N", 0.3333, 1.0, 0.3671], ["N", 0.1667, 0.1667, 0.3671], ["N", 0.3333, 0.5, 0.3671], ["N", 0.5, 0.8333, 0.3671], ["N", 0.5, 0.3333, 0.3671], ["N", 0.6667, 0.6667, 0.3671], ["N", 0.8333, 1.0, 0.3671], ["N", 0.6667, 0.1667, 0.3671], ["N", 0.8333, 0.5, 0.3671], ["N", 0.0, 0.8333, 0.3671], ["N", 1.0, 0.3333, 0.3671], ["H", 0.3333, 1.0, 0.3451], ["H", 0.1667, 0.1667, 0.3451], ["H", 0.3333, 0.5, 0.3451], ["H", 0.5, 0.8333, 0.3451], ["H", 0.6667, 0.6667, 0.3451], ["H", 0.6667, 0.1667, 0.3451], ["H", 0.8333, 0.5, 0.3451], ["H", 0.0, 0.8333, 0.3451], ["H", 1.0, 0.3333, 0.3451], ["Ga", 0.9999, 0.5003, 0.0068], ["Ga", 0.1629, 0.8354, 0.0017], ["Ga", 0.9968, 0.0022, 0.0], ["Ga", 0.1668, 0.3427, 0.9975], ["Ga", 0.338, 0.6682, 0.0021], ["Ga", 0.3325, 0.1679, 0.0015], ["Ga", 0.4941, 0.5001, 0.0015], ["Ga", 0.6653, 0.8391, 0.0008], ["Ga", 0.4951, 0.9995, 0.999], ["Ga", 0.6663, 0.3395, 0.9972], ["Ga", 0.8321, 0.6668, 0.0006], ["Ga", 0.8331, 0.1694, 0.9979], ["N", 0.1676, 0.6689, 0.0134], ["N", 0.3311, 0.0013, 0.0148], ["N", 0.1653, 0.1718, 0.0119], ["N", 0.3301, 0.4989, 0.0158], ["N", 0.5008, 0.8395, 0.0154], ["N", 0.4995, 0.3345, 0.0141], ["N", 0.6639, 0.6688, 0.0128], ["N", 0.8326, 0.0049, 0.0143], ["N", 0.6648, 0.1699, 0.0111], ["N", 0.8327, 0.4998, 0.0147], ["N", 0.996, 0.8352, 0.0141], ["N", 0.9973, 0.3326, 0.0143], ["Ga", 0.1683, 0.6681, 0.0568], ["Ga", 0.3342, 0.0007, 0.0564], ["Ga", 0.1666, 0.1679, 0.0552], ["Ga", 0.3326, 0.499, 0.0567], ["Ga", 0.5009, 0.8349, 0.0566], ["Ga", 0.5004, 0.3333, 0.056], ["Ga", 0.6659, 0.6672, 0.0557], ["Ga", 0.8333, 0.001, 0.0559], ["Ga", 0.6666, 0.1672, 0.0545], ["Ga", 0.8314, 0.4992, 0.0568], ["Ga", 0.9992, 0.8339, 0.0562], ["Ga", 0.9998, 0.3311, 0.0565], ["N", 0.0, 0.5, 0.0698], ["N", 0.1667, 0.8333, 0.0698], ["N", 0.0, 0.0, 0.0698], ["N", 0.1667, 0.3333, 0.0698], ["N", 0.3333, 0.6667, 0.0698], ["N", 0.3333, 0.1667, 0.0698], ["N", 0.5, 0.5, 0.0698], ["N", 0.6667, 0.8333, 0.0698], ["N", 0.5, 0.0, 0.0698], ["N", 0.6667, 0.3333, 0.0698], ["N", 0.8333, 0.6667, 0.0698], ["N", 0.8333, 0.1667, 0.0698], ["Ga", 0.0, 0.5, 0.112], ["Ga", 0.1667, 0.8333, 0.112], ["Ga", 0.0, 0.0, 0.112], ["Ga", 0.1667, 0.3333, 0.112], ["Ga", 0.3333, 0.6667, 0.112], ["Ga", 0.3333, 0.1667, 0.112], ["Ga", 0.5, 0.5, 0.112], ["Ga", 0.6667, 0.8333, 0.112], ["Ga", 0.5, 0.0, 0.112], ["Ga", 0.6667, 0.3333, 0.112], ["Ga", 0.8333, 0.6667, 0.112], ["Ga", 0.8333, 0.1667, 0.112], ["N", 0.1667, 0.6667, 0.1258], ["N", 0.3333, 1.0, 0.1258], ["N", 0.1667, 0.1667, 0.1258], ["N", 0.3333, 0.5, 0.1258], ["N", 0.5, 0.8333, 0.1258], ["N", 0.5, 0.3333, 0.1258], ["N", 0.6667, 0.6667, 0.1258], ["N", 0.8333, 1.0, 0.1258], ["N", 0.6667, 0.1667, 0.1258], ["N", 0.8333, 0.5, 0.1258], ["N", 0.0, 0.8333, 0.1258], ["N", 1.0, 0.3333, 0.1258], ["Ga", 0.1667, 0.6667, 0.168], ["Ga", 0.3333, 1.0, 0.168], ["Ga", 0.1667, 0.1667, 0.168], ["Ga", 0.3333, 0.5, 0.168], ["Ga", 0.5, 0.8333, 0.168], ["Ga", 0.5, 0.3333, 0.168], ["Ga", 0.6667, 0.6667, 0.168], ["Ga", 0.8333, 1.0, 0.168], ["Ga", 0.6667, 0.1667, 0.168], ["Ga", 0.8333, 0.5, 0.168], ["Ga", 0.0, 0.8333, 0.168], ["Ga", 1.0, 0.3333, 0.168], ["N", 0.0, 0.5, 0.1818], ["N", 0.1667, 0.8333, 0.1818], ["N", 0.0, 0.0, 0.1818], ["N", 0.1667, 0.3333, 0.1818], ["N", 0.3333, 0.6667, 0.1818], ["N", 0.3333, 0.1667, 0.1818], ["N", 0.5, 0.5, 0.1818], ["N", 0.6667, 0.8333, 0.1818], ["N", 0.5, 0.0, 0.1818], ["N", 0.6667, 0.3333, 0.1818], ["N", 0.8333, 0.6667, 0.1818], ["N", 0.8333, 0.1667, 0.1818], ["Ga", 0.0, 0.5, 0.224], ["Ga", 0.1667, 0.8333, 0.224], ["Ga", 0.0, 0.0, 0.224], ["Ga", 0.1667, 0.3333, 0.224], ["Ga", 0.3333, 0.6667, 0.224], ["Ga", 0.3333, 0.1667, 0.224], ["Ga", 0.5, 0.5, 0.224], ["Ga", 0.6667, 0.8333, 0.224], ["Ga", 0.5, 0.0, 0.224], ["Ga", 0.6667, 0.3333, 0.224], ["Ga", 0.8333, 0.6667, 0.224], ["Ga", 0.8333, 0.1667, 0.224], ["N", 0.1667, 0.6667, 0.2378], ["N", 0.3333, 1.0, 0.2378], ["N", 0.1667, 0.1667, 0.2378], ["N", 0.3333, 0.5, 0.2378], ["N", 0.5, 0.8333, 0.2378], ["N", 0.5, 0.3333, 0.2378], ["N", 0.6667, 0.6667, 0.2378], ["N", 0.8333, 1.0, 0.2378], ["N", 0.6667, 0.1667, 0.2378], ["N", 0.8333, 0.5, 0.2378], ["N", 0.0, 0.8333, 0.2378], ["N", 1.0, 0.3333, 0.2378], ["H", 0.3333, 1.0, 0.2598], ["H", 0.1667, 0.1667, 0.2598], ["H", 0.3333, 0.5, 0.2598], ["H", 0.5, 0.8333, 0.2598], ["H", 0.6667, 0.6667, 0.2598], ["H", 0.6667, 0.1667, 0.2598], ["H", 0.8333, 0.5, 0.2598], ["H", 0.0, 0.8333, 0.2598], ["H", 1.0, 0.3333, 0.2598], ["N", 0.1668, 0.0651, 0.7052], ["Ti", 0.4577, 0.7092, 0.714], ["O", 0.0617, 0.2722, 0.8558], ["O", 0.9371, 0.0296, 0.6708], ["O", 0.5475, 0.6502, 0.915], ["O", 0.1608, 0.8566, 0.9624], ["Ti", 0.7316, 0.6978, 0.7277], ["O", 0.5752, 0.2734, 0.7001], ["N", 0.4105, 0.3301, 0.9062], ["N", 0.4521, 0.9647, 0.9582], ["Ti", 0.8767, 0.534, 0.8905], ["O", 0.3834, 0.3078, 0.7977], ["Ti", 0.5235, 0.7774, 0.7789], ["O", 0.5106, 0.6577, 0.8092], ["O", 0.1664, 0.8092, 0.7566], ["Ti", 0.3466, 0.9041, 0.7641], ["Ti", 0.0375, 0.0082, 0.7346], ["O", 0.9534, 0.3016, 0.696], ["Ti", 0.8395, 0.9973, 0.9381], ["Ti", 0.1258, 0.4291, 0.8317], ["Ti", 0.015, 0.3285, 0.9326], ["O", 0.6458, 0.312, 0.6456], ["O", 0.3551, 0.0302, 0.7958], ["O", 0.6671, 0.0602, 0.6896], ["O", 0.6611, 0.5456, 0.7026], ["O", 0.1834, 0.8158, 0.6455], ["O", 0.7915, 0.5551, 0.7479], ["N", 0.4084, 0.5449, 0.6923], ["O", 0.7976, 0.7951, 0.8174], ["Ti", 0.8802, 0.3679, 0.7825], ["O", 0.8672, 0.1881, 0.9581], ["N", 0.9882, 0.4661, 0.914], ["O", 0.0075, 0.4843, 0.6428], ["O", 0.938, 0.1531, 0.9094], ["O", 0.924, 0.8125, 0.7379], ["O", 0.4695, 0.8476, 0.7468], ["Ti", 0.4944, 0.8357, 0.9419], ["Ti", 0.968, 0.1079, 0.873], ["Ti", 0.1605, 0.4619, 0.763], ["O", 0.5023, 0.4738, 0.6496], ["N", 0.1659, 0.3982, 0.9589], ["O", 0.3296, 0.3066, 0.6832], ["Ti", 0.977, 0.3253, 0.6579], ["N", 0.6641, 0.3843, 0.9578], ["Ti", 0.6836, 0.857, 0.8313], ["O", 0.2045, 0.4205, 0.905], ["O", 0.667, 0.8028, 0.7031], ["O", 0.673, 0.8612, 0.6445], ["Ti", 0.4561, 0.4726, 0.818], ["Ti", 0.7361, 0.4054, 0.7213], ["O", 0.3897, 0.0736, 0.7434], ["Ti", 0.3641, 0.1492, 0.7092], ["Ti", 0.4078, 0.9526, 0.8299], ["Ti", 0.7492, 0.9554, 0.6758], ["O", 0.3428, 0.5689, 0.7455], ["N", 0.1346, 0.3282, 0.7337], ["Ti", 0.8043, 0.6453, 0.8281], ["N", 0.1464, 0.1124, 0.8799], ["B", 0.1943, 0.8387, 0.8797], ["O", 0.4494, 0.4584, 0.9619], ["N", 0.0303, 0.5301, 0.7625], ["Ti", 0.5826, 0.1397, 0.6711], ["Ti", 0.7169, 0.6922, 0.898], ["O", 0.7778, 0.3929, 0.8646], ["Ti", 0.2754, 0.3219, 0.8832], ["Ti", 0.5099, 0.7826, 0.8842], ["Ti", 0.6452, 0.3156, 0.8356], ["Ti", 0.1699, 0.5826, 0.8949], ["Ti", 0.3278, 0.1643, 0.7732], ["N", 0.6248, 0.479, 0.8283], ["O", 0.6114, 0.9232, 0.908], ["O", 0.356, 0.7684, 0.697], ["O", 0.1416, 0.0765, 0.7678], ["O", 0.0932, 0.7079, 0.8877], ["O", 0.3573, 0.7091, 0.6421], ["O", 0.8179, 0.0079, 0.8508], ["N", 0.3476, 0.7093, 0.9104], ["O", 0.5085, 0.1316, 0.8434], ["O", 0.8344, 0.8692, 0.9104], ["B", 0.4145, 0.4473, 0.6731], ["O", 0.4975, 0.0026, 0.6415], ["O", 0.8969, 0.0536, 0.7306], ["O", 0.3871, 0.297, 0.7397], ["N", 0.7512, 0.5463, 0.9154], ["O", 0.1244, 0.2961, 0.6452], ["O", 0.7082, 0.299, 0.8016], ["O", 0.6124, 0.6966, 0.7533], ["O", 0.9314, 0.6539, 0.801], ["O", 0.662, 0.9239, 0.7958], ["O", 0.7911, 0.2951, 0.7422], ["O", 0.8475, 0.6716, 0.8672], ["Ti", 0.3386, 0.8388, 0.6611], ["O", 0.8179, 0.1784, 0.6431], ["Ti", 0.3173, 0.4038, 0.7226], ["O", 0.9729, 0.4202, 0.8189], ["Ti", 0.3479, 0.5302, 0.9384], ["N", 0.2427, 0.9552, 0.9013], ["O", 0.7997, 0.6244, 0.6441], ["O", 0.6307, 0.7299, 0.8646], ["O", 0.968, 0.0017, 0.9606], ["O", 0.3841, 0.823, 0.7974], ["Ti", 0.9288, 0.2303, 0.7321], ["B", 0.7548, 0.5248, 0.9465], ["B", 0.2017, 0.0431, 0.8914], ["O", 0.3503, 0.1573, 0.9599], ["O", 0.5116, 0.8737, 0.8493], ["O", 0.834, 0.6429, 0.9621], ["O", 0.9679, 0.2723, 0.774], ["N", 0.172, 0.0665, 0.6365], ["N", 0.3929, 0.6718, 0.9642], ["Ti", 0.3041, 0.9798, 0.9431], ["O", 0.3511, 0.4251, 0.8507], ["O", 0.2002, 0.5734, 0.8569], ["Ti", 0.4824, 0.3321, 0.9417], ["O", 0.6765, 0.8882, 0.9614], ["Ti", 0.1305, 0.1371, 0.667], ["Ti", 0.9797, 0.6698, 0.7634], ["Ti", 0.6993, 0.4847, 0.6665], ["O", 0.3969, 0.0357, 0.6846], ["O", 0.2523, 0.8695, 0.853], ["O", 0.231, 0.4559, 0.7991], ["O", 0.8339, 0.4676, 0.6896]]}, "structure_after_r2scan": {"lattice_angstrom": [[9.567, 5.524, 0.0], [-9.567, 5.524, 0.0], [0.0, 0.0, 46.384]], "sites_fractional": [["Ga", 0.0018, 0.5009, 0.6038], ["Ga", 0.168, 0.831, 0.6066], ["Ga", 0.0205, 0.0076, 0.6062], ["Ga", 0.163, 0.3304, 0.6043], ["Ga", 0.3356, 0.6697, 0.6041], ["Ga", 0.3162, 0.1547, 0.6056], ["Ga", 0.4983, 0.4954, 0.6076], ["Ga", 0.6696, 0.8359, 0.6056], ["Ga", 0.5006, 0.9983, 0.6016], ["Ga", 0.6634, 0.3264, 0.6047], ["Ga", 0.8314, 0.6626, 0.605], ["Ga", 0.8322, 0.1647, 0.6036], ["N", 0.1674, 0.6665, 0.5903], ["N", 0.3314, 0.9976, 0.5906], ["N", 0.1677, 0.1743, 0.5877], ["N", 0.3341, 0.4988, 0.5931], ["N", 0.5054, 0.834, 0.5896], ["N", 0.4931, 0.3263, 0.5931], ["N", 0.6633, 0.6635, 0.5927], ["N", 0.8433, 0.0005, 0.5926], ["N", 0.667, 0.1653, 0.5897], ["N", 0.8304, 0.4956, 0.5912], ["N", 0.9998, 0.83, 0.5926], ["N", 0.9992, 0.3324, 0.5902], ["Ga", 0.1669, 0.6672, 0.5489], ["Ga", 0.3324, 0.9997, 0.5489], ["Ga", 0.1666, 0.1677, 0.5475], ["Ga", 0.3335, 0.4994, 0.5498], ["Ga", 0.501, 0.8333, 0.5484], ["Ga", 0.498, 0.3319, 0.5501], ["Ga", 0.6657, 0.6661, 0.5498], ["Ga", 0.8355, 0.0002, 0.5498], ["Ga", 0.667, 0.167, 0.5482], ["Ga", 0.8331, 0.4993, 0.5491], ["Ga", 0.0003, 0.8331, 0.5498], ["Ga", 0.0003, 0.3333, 0.5487], ["N", 0.0, 0.5, 0.5351], ["N", 0.1667, 0.8333, 0.5351], ["N", 0.0, 0.0, 0.5351], ["N", 0.1667, 0.3333, 0.5351], ["N", 0.3333, 0.6667, 0.5351], ["N", 0.3333, 0.1667, 0.5351], ["N", 0.5, 0.5, 0.5351], ["N", 0.6667, 0.8333, 0.5351], ["N", 0.5, 0.0, 0.5351], ["N", 0.6667, 0.3333, 0.5351], ["N", 0.8333, 0.6667, 0.5351], ["N", 0.8333, 0.1667, 0.5351], ["Ga", 0.0, 0.5, 0.4929], ["Ga", 0.1667, 0.8333, 0.4929], ["Ga", 0.0, 0.0, 0.4929], ["Ga", 0.1667, 0.3333, 0.4929], ["Ga", 0.3333, 0.6667, 0.4929], ["Ga", 0.3333, 0.1667, 0.4929], ["Ga", 0.5, 0.5, 0.4929], ["Ga", 0.6667, 0.8333, 0.4929], ["Ga", 0.5, 0.0, 0.4929], ["Ga", 0.6667, 0.3333, 0.4929], ["Ga", 0.8333, 0.6667, 0.4929], ["Ga", 0.8333, 0.1667, 0.4929], ["N", 0.1667, 0.6667, 0.4791], ["N", 0.3333, 1.0, 0.4791], ["N", 0.1667, 0.1667, 0.4791], ["N", 0.3333, 0.5, 0.4791], ["N", 0.5, 0.8333, 0.4791], ["N", 0.5, 0.3333, 0.4791], ["N", 0.6667, 0.6667, 0.4791], ["N", 0.8333, 1.0, 0.4791], ["N", 0.6667, 0.1667, 0.4791], ["N", 0.8333, 0.5, 0.4791], ["N", 0.0, 0.8333, 0.4791], ["N", 1.0, 0.3333, 0.4791], ["Ga", 0.1667, 0.6667, 0.4369], ["Ga", 0.3333, 1.0, 0.4369], ["Ga", 0.1667, 0.1667, 0.4369], ["Ga", 0.3333, 0.5, 0.4369], ["Ga", 0.5, 0.8333, 0.4369], ["Ga", 0.5, 0.3333, 0.4369], ["Ga", 0.6667, 0.6667, 0.4369], ["Ga", 0.8333, 1.0, 0.4369], ["Ga", 0.6667, 0.1667, 0.4369], ["Ga", 0.8333, 0.5, 0.4369], ["Ga", 0.0, 0.8333, 0.4369], ["Ga", 1.0, 0.3333, 0.4369], ["N", 0.0, 0.5, 0.4231], ["N", 0.1667, 0.8333, 0.4231], ["N", 0.0, 0.0, 0.4231], ["N", 0.1667, 0.3333, 0.4231], ["N", 0.3333, 0.6667, 0.4231], ["N", 0.3333, 0.1667, 0.4231], ["N", 0.5, 0.5, 0.4231], ["N", 0.6667, 0.8333, 0.4231], ["N", 0.5, 0.0, 0.4231], ["N", 0.6667, 0.3333, 0.4231], ["N", 0.8333, 0.6667, 0.4231], ["N", 0.8333, 0.1667, 0.4231], ["Ga", 0.0, 0.5, 0.3809], ["Ga", 0.1667, 0.8333, 0.3809], ["Ga", 0.0, 0.0, 0.3809], ["Ga", 0.1667, 0.3333, 0.3809], ["Ga", 0.3333, 0.6667, 0.3809], ["Ga", 0.3333, 0.1667, 0.3809], ["Ga", 0.5, 0.5, 0.3809], ["Ga", 0.6667, 0.8333, 0.3809], ["Ga", 0.5, 0.0, 0.3809], ["Ga", 0.6667, 0.3333, 0.3809], ["Ga", 0.8333, 0.6667, 0.3809], ["Ga", 0.8333, 0.1667, 0.3809], ["N", 0.1667, 0.6667, 0.3671], ["N", 0.3333, 1.0, 0.3671], ["N", 0.1667, 0.1667, 0.3671], ["N", 0.3333, 0.5, 0.3671], ["N", 0.5, 0.8333, 0.3671], ["N", 0.5, 0.3333, 0.3671], ["N", 0.6667, 0.6667, 0.3671], ["N", 0.8333, 1.0, 0.3671], ["N", 0.6667, 0.1667, 0.3671], ["N", 0.8333, 0.5, 0.3671], ["N", 0.0, 0.8333, 0.3671], ["N", 1.0, 0.3333, 0.3671], ["H", 0.3333, 1.0, 0.3451], ["H", 0.1667, 0.1667, 0.3451], ["H", 0.3333, 0.5, 0.3451], ["H", 0.5, 0.8333, 0.3451], ["H", 0.6667, 0.6667, 0.3451], ["H", 0.6667, 0.1667, 0.3451], ["H", 0.8333, 0.5, 0.3451], ["H", 0.0, 0.8333, 0.3451], ["H", 1.0, 0.3333, 0.3451], ["Ga", 0.0011, 0.5003, 0.0067], ["Ga", 0.1635, 0.8343, 0.0014], ["Ga", 0.9974, 0.0013, 0.9995], ["Ga", 0.1687, 0.3415, 0.9974], ["Ga", 0.3412, 0.6678, 0.0013], ["Ga", 0.3332, 0.1664, 0.0012], ["Ga", 0.4956, 0.4985, 0.001], ["Ga", 0.6672, 0.8389, 0.0007], ["Ga", 0.4958, 0.998, 0.9982], ["Ga", 0.6684, 0.3375, 0.9976], ["Ga", 0.8331, 0.6652, 0.0], ["Ga", 0.8353, 0.1693, 0.9977], ["N", 0.1701, 0.6687, 0.0132], ["N", 0.3321, 0.0002, 0.0145], ["N", 0.1664, 0.1702, 0.012], ["N", 0.3322, 0.4982, 0.0156], ["N", 0.5026, 0.8395, 0.0152], ["N", 0.5005, 0.3332, 0.0141], ["N", 0.6653, 0.6678, 0.0126], ["N", 0.8345, 0.0051, 0.0142], ["N", 0.6659, 0.1678, 0.0112], ["N", 0.8339, 0.4993, 0.0149], ["N", 0.9966, 0.834, 0.0139], ["N", 0.9998, 0.3329, 0.0142], ["Ga", 0.1688, 0.6682, 0.0566], ["Ga", 0.3344, 0.0006, 0.0562], ["Ga", 0.1666, 0.1676, 0.055], ["Ga", 0.3328, 0.499, 0.0565], ["Ga", 0.501, 0.8351, 0.0563], ["Ga", 0.5003, 0.3332, 0.0559], ["Ga", 0.666, 0.667, 0.0555], ["Ga", 0.8335, 0.0011, 0.0558], ["Ga", 0.6665, 0.1666, 0.0544], ["Ga", 0.8316, 0.4993, 0.0568], ["Ga", 0.9991, 0.8338, 0.0559], ["Ga", 1.0, 0.3311, 0.0563], ["N", 0.0, 0.5, 0.0698], ["N", 0.1667, 0.8333, 0.0698], ["N", 0.0, 0.0, 0.0698], ["N", 0.1667, 0.3333, 0.0698], ["N", 0.3333, 0.6667, 0.0698], ["N", 0.3333, 0.1667, 0.0698], ["N", 0.5, 0.5, 0.0698], ["N", 0.6667, 0.8333, 0.0698], ["N", 0.5, 0.0, 0.0698], ["N", 0.6667, 0.3333, 0.0698], ["N", 0.8333, 0.6667, 0.0698], ["N", 0.8333, 0.1667, 0.0698], ["Ga", 0.0, 0.5, 0.112], ["Ga", 0.1667, 0.8333, 0.112], ["Ga", 0.0, 0.0, 0.112], ["Ga", 0.1667, 0.3333, 0.112], ["Ga", 0.3333, 0.6667, 0.112], ["Ga", 0.3333, 0.1667, 0.112], ["Ga", 0.5, 0.5, 0.112], ["Ga", 0.6667, 0.8333, 0.112], ["Ga", 0.5, 0.0, 0.112], ["Ga", 0.6667, 0.3333, 0.112], ["Ga", 0.8333, 0.6667, 0.112], ["Ga", 0.8333, 0.1667, 0.112], ["N", 0.1667, 0.6667, 0.1258], ["N", 0.3333, 1.0, 0.1258], ["N", 0.1667, 0.1667, 0.1258], ["N", 0.3333, 0.5, 0.1258], ["N", 0.5, 0.8333, 0.1258], ["N", 0.5, 0.3333, 0.1258], ["N", 0.6667, 0.6667, 0.1258], ["N", 0.8333, 1.0, 0.1258], ["N", 0.6667, 0.1667, 0.1258], ["N", 0.8333, 0.5, 0.1258], ["N", 0.0, 0.8333, 0.1258], ["N", 1.0, 0.3333, 0.1258], ["Ga", 0.1667, 0.6667, 0.168], ["Ga", 0.3333, 1.0, 0.168], ["Ga", 0.1667, 0.1667, 0.168], ["Ga", 0.3333, 0.5, 0.168], ["Ga", 0.5, 0.8333, 0.168], ["Ga", 0.5, 0.3333, 0.168], ["Ga", 0.6667, 0.6667, 0.168], ["Ga", 0.8333, 1.0, 0.168], ["Ga", 0.6667, 0.1667, 0.168], ["Ga", 0.8333, 0.5, 0.168], ["Ga", 0.0, 0.8333, 0.168], ["Ga", 1.0, 0.3333, 0.168], ["N", 0.0, 0.5, 0.1818], ["N", 0.1667, 0.8333, 0.1818], ["N", 0.0, 0.0, 0.1818], ["N", 0.1667, 0.3333, 0.1818], ["N", 0.3333, 0.6667, 0.1818], ["N", 0.3333, 0.1667, 0.1818], ["N", 0.5, 0.5, 0.1818], ["N", 0.6667, 0.8333, 0.1818], ["N", 0.5, 0.0, 0.1818], ["N", 0.6667, 0.3333, 0.1818], ["N", 0.8333, 0.6667, 0.1818], ["N", 0.8333, 0.1667, 0.1818], ["Ga", 0.0, 0.5, 0.224], ["Ga", 0.1667, 0.8333, 0.224], ["Ga", 0.0, 0.0, 0.224], ["Ga", 0.1667, 0.3333, 0.224], ["Ga", 0.3333, 0.6667, 0.224], ["Ga", 0.3333, 0.1667, 0.224], ["Ga", 0.5, 0.5, 0.224], ["Ga", 0.6667, 0.8333, 0.224], ["Ga", 0.5, 0.0, 0.224], ["Ga", 0.6667, 0.3333, 0.224], ["Ga", 0.8333, 0.6667, 0.224], ["Ga", 0.8333, 0.1667, 0.224], ["N", 0.1667, 0.6667, 0.2378], ["N", 0.3333, 1.0, 0.2378], ["N", 0.1667, 0.1667, 0.2378], ["N", 0.3333, 0.5, 0.2378], ["N", 0.5, 0.8333, 0.2378], ["N", 0.5, 0.3333, 0.2378], ["N", 0.6667, 0.6667, 0.2378], ["N", 0.8333, 1.0, 0.2378], ["N", 0.6667, 0.1667, 0.2378], ["N", 0.8333, 0.5, 0.2378], ["N", 0.0, 0.8333, 0.2378], ["N", 1.0, 0.3333, 0.2378], ["H", 0.3333, 1.0, 0.2598], ["H", 0.1667, 0.1667, 0.2598], ["H", 0.3333, 0.5, 0.2598], ["H", 0.5, 0.8333, 0.2598], ["H", 0.6667, 0.6667, 0.2598], ["H", 0.6667, 0.1667, 0.2598], ["H", 0.8333, 0.5, 0.2598], ["H", 0.0, 0.8333, 0.2598], ["H", 1.0, 0.3333, 0.2598], ["N", 0.1757, 0.0685, 0.7058], ["Ti", 0.4691, 0.7098, 0.7137], ["O", 0.0761, 0.2754, 0.8562], ["O", 0.9447, 0.0339, 0.6718], ["O", 0.5531, 0.6287, 0.9139], ["O", 0.1623, 0.8509, 0.962], ["Ti", 0.7476, 0.6969, 0.728], ["O", 0.5834, 0.2697, 0.7002], ["N", 0.4282, 0.3121, 0.9052], ["N", 0.4558, 0.9651, 0.9572], ["Ti", 0.8937, 0.5252, 0.8905], ["O", 0.4089, 0.3061, 0.7975], ["Ti", 0.542, 0.7747, 0.7792], ["O", 0.5328, 0.6564, 0.81], ["O", 0.1824, 0.8149, 0.7589], ["Ti", 0.3645, 0.9035, 0.7651], ["Ti", 0.0487, 0.016, 0.736], ["O", 0.9642, 0.3015, 0.6969], ["Ti", 0.84, 0.9804, 0.9361], ["Ti", 0.1619, 0.4346, 0.8324], ["Ti", 0.0184, 0.3154, 0.9333], ["O", 0.6466, 0.3094, 0.6451], ["O", 0.3771, 0.0284, 0.7961], ["O", 0.6734, 0.0577, 0.6893], ["O", 0.67, 0.5419, 0.7023], ["O", 0.1919, 0.8195, 0.6454], ["O", 0.8141, 0.5641, 0.7454], ["N", 0.4178, 0.545, 0.6921], ["O", 0.8191, 0.7813, 0.8171], ["Ti", 0.9087, 0.3897, 0.7861], ["O", 0.8729, 0.1963, 0.9584], ["N", 0.0044, 0.4543, 0.9122], ["O", 0.0175, 0.4875, 0.6427], ["O", 0.946, 0.1411, 0.9098], ["O", 0.9369, 0.8218, 0.737], ["O", 0.4869, 0.8459, 0.7475], ["Ti", 0.5024, 0.8361, 0.9417], ["Ti", 0.9835, 0.1095, 0.8723], ["Ti", 0.1793, 0.4609, 0.7638], ["O", 0.5075, 0.4731, 0.6488], ["N", 0.176, 0.392, 0.9583], ["O", 0.3377, 0.3073, 0.6829], ["Ti", 0.9836, 0.3285, 0.6587], ["N", 0.6704, 0.3761, 0.9579], ["Ti", 0.7043, 0.8424, 0.8306], ["O", 0.2306, 0.4199, 0.9049], ["O", 0.677, 0.8015, 0.7035], ["O", 0.6821, 0.8639, 0.6447], ["Ti", 0.4729, 0.4672, 0.8181], ["Ti", 0.747, 0.4037, 0.721], ["O", 0.401, 0.0693, 0.7434], ["Ti", 0.3723, 0.1458, 0.7094], ["Ti", 0.4238, 0.9438, 0.8305], ["Ti", 0.7562, 0.9532, 0.6767], ["O", 0.3599, 0.5674, 0.7454], ["N", 0.1496, 0.3292, 0.7342], ["Ti", 0.8203, 0.6288, 0.8288], ["N", 0.159, 0.109, 0.879], ["B", 0.2055, 0.8285, 0.8791], ["O", 0.456, 0.4517, 0.9615], ["N", 0.0556, 0.5374, 0.7602], ["Ti", 0.5909, 0.1397, 0.6708], ["Ti", 0.7248, 0.6736, 0.8982], ["O", 0.7971, 0.3872, 0.8638], ["Ti", 0.2945, 0.3156, 0.8837], ["Ti", 0.5262, 0.7752, 0.884], ["Ti", 0.6587, 0.3054, 0.8366], ["Ti", 0.1915, 0.5764, 0.8944], ["Ti", 0.3428, 0.1598, 0.7732], ["N", 0.6387, 0.4712, 0.8298], ["O", 0.6308, 0.9135, 0.9088], ["O", 0.3677, 0.7703, 0.6973], ["O", 0.1573, 0.0776, 0.7691], ["O", 0.1087, 0.6949, 0.8868], ["O", 0.3641, 0.71, 0.642], ["O", 0.8395, 0.9952, 0.8507], ["N", 0.3649, 0.7088, 0.9107], ["O", 0.5256, 0.1222, 0.8444], ["O", 0.8401, 0.8487, 0.9123], ["B", 0.4222, 0.4479, 0.6726], ["O", 0.5035, 0.0011, 0.6413], ["O", 0.9083, 0.0622, 0.7324], ["O", 0.4005, 0.2942, 0.7397], ["N", 0.7642, 0.5322, 0.9152], ["O", 0.1282, 0.2969, 0.645], ["O", 0.7328, 0.2971, 0.8034], ["O", 0.6303, 0.6949, 0.7542], ["O", 0.9265, 0.6094, 0.7994], ["O", 0.6831, 0.9184, 0.7964], ["O", 0.807, 0.304, 0.7435], ["O", 0.8639, 0.6619, 0.8678], ["Ti", 0.3457, 0.8391, 0.6612], ["O", 0.824, 0.1865, 0.643], ["Ti", 0.3321, 0.4031, 0.7227], ["O", 0.0133, 0.4391, 0.8204], ["Ti", 0.3576, 0.526, 0.939], ["N", 0.247, 0.9437, 0.9006], ["O", 0.8056, 0.6235, 0.6442], ["O", 0.6465, 0.7212, 0.8649], ["O", 0.9704, 0.9992, 0.9604], ["O", 0.4025, 0.8184, 0.7981], ["Ti", 0.9422, 0.2394, 0.7337], ["B", 0.7624, 0.5155, 0.9465], ["B", 0.208, 0.0325, 0.8902], ["O", 0.3509, 0.1526, 0.96], ["O", 0.5291, 0.868, 0.8501], ["O", 0.8366, 0.6358, 0.9619], ["O", 0.9901, 0.2882, 0.7756], ["N", 0.1743, 0.0676, 0.6366], ["N", 0.4043, 0.6717, 0.9642], ["Ti", 0.3039, 0.9758, 0.9427], ["O", 0.3621, 0.4133, 0.8502], ["O", 0.2433, 0.5806, 0.8572], ["Ti", 0.49, 0.3236, 0.942], ["O", 0.6814, 0.8869, 0.9616], ["Ti", 0.1375, 0.1396, 0.6676], ["Ti", 0.9984, 0.6668, 0.7627], ["Ti", 0.7047, 0.4823, 0.6664], ["O", 0.4037, 0.0353, 0.684], ["O", 0.2645, 0.8615, 0.8524], ["O", 0.2599, 0.4535, 0.7993], ["O", 0.8388, 0.4574, 0.6882]]}, "definitions": "The barrier for holes is the channel's valence edge less the insulator's, and that for electrons is the insulator's conduction edge less the channel's. By our own rule, the glass's valence edge passes over one filled level for every 20 anions, which in oxides usually puts it 0.2 to 0.7 eV under the highest, and with nitrogen can put it further. Its conduction edge passes over up to as many empty levels that are spread over fewer than ten atoms.", "run_times": ["r²SCAN and HSE06 on the channel's crystal (4 atoms): 11 s on 16 vCPUs (Intel Xeon).", "melt, quench and vibrations of the glass with PET-MAD, 6 runs (108 atoms): 2,023 to 2,277 s each on 4 vCPUs (AMD EPYC).", "r²SCAN relaxation of the glass in the DFT code, 6 runs (108 atoms): 264 to 528 s each on 16 vCPUs (Intel Xeon).", "levels of the glass in the DFT code, once with HSE06 and twice with dielectric-dependent PBE0, 6 runs (108 atoms): 403 to 720 s each on 16 vCPUs (Intel Xeon).", "melt and quench of the insulator on the channel with PET-MAD, 10 runs (290 atoms): 807 to 1,918 s each on 16 vCPUs (AMD EPYC, Intel Xeon).", "r²SCAN relaxation of the stack in the DFT code, 10 runs (380 atoms): 521 to 1,030 s each on 16 vCPUs (Intel Xeon)."]}